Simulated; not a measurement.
{"formula": "GeSe", "space_group": "Pnma", "property": "the electronic and static permittivities, Born charges and optical vibrations at Γ", "method": {"name": "the dielectric response, starting from the crystal as relaxed in HSE06", "program": "our DFT code", "run_in": "HSE06", "by_quantity": ["birefringence: HSE06, of the electrons alone, at long wavelengths; in size", "refractive index: HSE06, of the electrons alone, at long wavelengths"], "in_general": "Perturbation theory gives the electronic permittivity and, except in most magnets, the Born charges. Where it can't take the ground state's functional, another stands in. Harmonic vibrations give the ions' part. Against measurements, r²SCAN's electronic permittivity was typically 5% off (HSE06's 2%), at worst 31% high or 66% low, and the top frequency 3%. Across 120 crystals, r²SCAN's static permittivity was typically 4% off below 20, and 21% above. Our DFT code gives the electrons' response and force constants. A repeat uses VASP. Our own scripts take slopes where runs give only forces or Berry phases, impose symmetry and sum rules, find the modes, and apply Gonze and Lee's formulas.", "caveats": ["Our DFT code calculated the response to a field and the vibrations at Γ by perturbation theory in HSE06, for the relaxed crystal. The force constants come from a coarser k-mesh than usual, and are corrected by the change that r²SCAN shows between the two. The field's k-mesh was a little too coarse. So the response is corrected by two thirds of the change that r²SCAN shows from that mesh to a converged one, since HSE06's electronic permittivity changed by about that share in our tests."]}, "structure": {"cell": {"a": 11.089, "b": 3.807, "c": 4.573}, "sites": [["Ge", "4c", 0.1262, 0.25, 0.1212], ["Se", "4c", 0.3504, 0.25, 0.993]], "relaxed_in": "HSE06", "starting_structure": "a measured one from the Crystallography Open Database"}, "values": {"electronic_permittivity": 11.64, "static_permittivity": 18.0, "refractive_index": 3.412, "birefringence": 0.263, "lowest_optical_vibration_at_Γ_in_cm⁻¹": 31, "highest_vibration_at_Γ_without_the_longitudinal_shift_in_cm⁻¹": 240, "highest_vibration_at_Γ_with_the_longitudinal_shift_in_cm⁻¹": 240}, "notes_on_the_results": {"notes": ["Our DFT code calculated the response to a field and the vibrations at Γ by perturbation theory in HSE06, for the relaxed crystal. The force constants come from a coarser k-mesh than usual, and are corrected by the change that r²SCAN shows between the two. The field's k-mesh was a little too coarse. So the response is corrected by two thirds of the change that r²SCAN shows from that mesh to a converged one, since HSE06's electronic permittivity changed by about that share in our tests. Uncorrected, its mean is 11.48.", "Electronic permittivity ε∞, with the ions held: 10.76 along a, 12.55 along b and 11.62 along c, with a mean of 11.64. Well below the gap and above the vibrations, the mean gives a refractive index of 3.412, and the birefringence is 0.263. Light that passes straight through the layers has indices of 3.408 and 3.543, which differ by 0.134.", "Born charges in e, as means over directions: Ge +2.61 (principal values +2.02, +2.81 and +3.01), Se −2.61 (principal values −3.24, −3.01 and −1.59).", "Static permittivity, with the ions free and the cell held: 15.2 along a, 21.6 along b and 17.2 along c, with a mean of 18.0. For a field straight across the layers it is 15.2. Of the 6.37 that the ions add to the mean, 3.02 comes from the vibration at 164 cm⁻¹ (kinetic energy 52% Ge and 48% Se), 1.21 from that at 201 cm⁻¹ (54% Ge and 46% Se) and 0.93 from that at 194 cm⁻¹ (51% Se and 49% Ge). The lowest vibration that adds 0.1 or more is at 79 cm⁻¹ (54% Se and 46% Ge), and adds 0.35. The polar vibrations' mean frequency, weighted by what each adds and taken over inverse squares, is 155 cm⁻¹.", "Optical vibrations at Γ, without the longitudinal shift, run from 31 to 240 cm⁻¹, and number 21. The lowest one's kinetic energy is 52% Se and 48% Ge, and the highest one's 50% Ge and 50% Se. With the field that a long polar wave brings, the polar vibrations reach 236 cm⁻¹ at most, so the highest frequency is still the 240 of one that isn't polar."]}, "run_times": {"this_calculation": ["Our DFT code, HSE06 DFPT Γ-point phonons with their ground state (8 atoms, 36 k-points): 4.8 min on 16 vCPUs (AMD EPYC).", "Our DFT code, r²SCAN DFPT Γ-point phonons with their ground state, 2 runs (8 atoms): 30 s (36 k-points) and 81 s (120 k-points) on 16 vCPUs (AMD EPYC).", "Our DFT code, HSE06 single point (8 atoms, 40 k-points): 42 s on 16 vCPUs (Intel Xeon).", "Our DFT code, HSE06 DFPT permittivity and Born charges with their ground state (8 atoms, 40 k-points): 16 min on 16 vCPUs (AMD EPYC).", "Our DFT code, HSE06 DFPT permittivity and Born charges with their ground state (8 atoms, 216 k-points): 39 min on 32 vCPUs (Intel Xeon).", "Our DFT code, r²SCAN DFPT permittivity and Born charges with their ground state (8 atoms, 40 k-points): 2.9 min on 4 vCPUs (Intel Xeon).", "Our DFT code, r²SCAN DFPT permittivity and Born charges with their ground state, 2 runs (8 atoms): 2.4 min (216 k-points) and 15 min (120 k-points, 1,440-point non-uniform k-mesh for the field's response in a reduced basis) on 16 vCPUs.", "Together these used 32 vCPU-hours."]}}